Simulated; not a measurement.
{"material": "amorphous Zr₀.₉La₀.₁O₁.₉₅ on 4H-SiC", "family": "amorphous insulators on GaN and silicon carbide", "design": {"channel": "4H-SiC", "host": "Zr", "guest": "La", "share": 0.1, "nitrogen": 0}, "what": "one cell of amorphous Zr₀.₉La₀.₁O₁.₉₅", "formula": "La4Zr31O68", "method": "Quenched from the melt with the learned potential PET-MAD, which also gave the vibrations, and relaxed with its cell in r²SCAN (our DFT code). The gap with vibrations is from one snapshot, so its difference from the gap at rest is noisy. A gap is at Γ. It passes over one filled level for every 20 anions, and up to as many empty ones that are spread over fewer than ten atoms. The optical permittivity is from r²SCAN in VASP.", "check_against_measurements": {"summary": "Barriers for holes were compared with 18 photoemission values from three groups, mostly of simple oxides on GaN. A change of insulator within one group's values was 0.63 eV off, against 1.03 eV for predicting no change, but among the metal oxides alone it was hardly better than predicting no change. Barriers for electrons failed the same check (1.6 eV off, no better than no change), and oxynitrides, the interface's own dipole and the other properties are unchecked.", "properties": {"barrier for holes": {"bar": "missed, with an error in a change of 0.63 eV, where 0.5 was allowed and predicting no change gives 1.03", "least_change_taken_as_resolved": "0.65 eV"}}, "failed": {"barrier for electrons": "an error in a change of 1.63 eV, against a bar of 0.50 and 1.60 for predicting no change"}}, "known_limit": "Against 12 measured cases on GaN and SiC, ten of this method's conduction edges were within about 0.8 eV, as often high as low. MgO's was about 3 eV too low, and that of an oxide of Al and Ti 1.5 eV too high. So a change in the barrier for electrons between insulators was no better than predicting none.", "caveats": ["By our own rule, a cell is partly crystallised if its cations' strongest Bragg peak is over half a perfect crystal's. Glassy ones have 0.15 to 0.4 of it, and some lie between.", "The hybrid's gaps of these glasses can miss those of real films by about 2 eV either way. Silica's is 9.9 eV against a measured 8.9 (Afanas'ev and Stesmans, 2000), and MgO's barriers on GaN are 2.3 eV for holes and 0.1 for electrons, against a measured 1.2 and 2.8 (Supardan and colleagues, 2019)."], "quench_ps": 14.4, "partly_crystallised": false, "density_g_cm3": 5.363, "optical_permittivity_zz": 4.538, "gap_ev": {"r2scan": 4.022, "hse06": 5.098, "dielectric_dependent_pbe0": 5.583, "dielectric_dependent_pbe0_with_vibrations": 5.286}, "cations": {"La": {"anions_around": 7.25, "median_bond_angstrom": 2.494}, "Zr": {"anions_around": 6.355, "median_bond_angstrom": 2.127}}, "largest_force_left_ev_angstrom": 0.034, "structure_from_learned_potential": {"lattice_angstrom": [[11.139, 0.0, 0.0], [0.0, 11.139, 0.0], [0.0, 0.0, 11.139]], "sites_fractional": [["La", 0.9143, 0.54, 0.7715], ["Zr", 0.1542, 0.6668, 0.6572], ["O", 0.7505, 0.2543, 0.0161], ["O", 0.7825, 0.8853, 0.7796], ["O", 0.1339, 0.5814, 0.8239], ["O", 0.5464, 0.7258, 0.5073], ["O", 0.3417, 0.076, 0.6187], ["Zr", 0.9266, 0.9391, 0.1982], ["O", 0.9595, 0.2999, 0.5204], ["O", 0.9767, 0.4954, 0.3307], ["La", 0.594, 0.4622, 0.2691], ["O", 0.4608, 0.154, 0.4223], ["Zr", 0.3992, 0.6853, 0.1772], ["O", 0.1275, 0.4172, 0.1559], ["Zr", 0.571, 0.2239, 0.9686], ["Zr", 0.282, 0.9532, 0.1649], ["Zr", 0.1926, 0.9738, 0.6673], ["O", 0.776, 0.7896, 0.5514], ["O", 0.9844, 0.6233, 0.0887], ["O", 0.5659, 0.4014, 0.8685], ["Zr", 0.8984, 0.8949, 0.6393], ["O", 0.4618, 0.8913, 0.8078], ["Zr", 0.0781, 0.0019, 0.9379], ["O", 0.7914, 0.4968, 0.6102], ["O", 0.4436, 0.9856, 0.2488], ["Zr", 0.6004, 0.9153, 0.1755], ["O", 0.4739, 0.6341, 0.8557], ["O", 0.5057, 0.5577, 0.1034], ["O", 0.767, 0.016, 0.1272], ["O", 0.556, 0.0828, 0.0809], ["O", 0.2486, 0.34, 0.4992], ["La", 0.6164, 0.7747, 0.7047], ["O", 0.0852, 0.02, 0.1432], ["Zr", 0.3421, 0.7915, 0.9055], ["O", 0.9511, 0.268, 0.1294], ["Zr", 0.3758, 0.6939, 0.4807], ["Zr", 0.9794, 0.1269, 0.4647], ["O", 0.7905, 0.3693, 0.2666], ["O", 0.2762, 0.8405, 0.5471], ["O", 0.7188, 0.3041, 0.4891], ["O", 0.6392, 0.0872, 0.8553], ["Zr", 0.611, 0.5482, 0.9598], ["Zr", 0.4898, 0.061, 0.7264], ["O", 0.3094, 0.2707, 0.28], ["O", 0.4257, 0.1935, 0.8577], ["O", 0.5531, 0.7475, 0.2587], ["Zr", 0.7834, 0.1953, 0.1902], ["O", 0.0653, 0.2833, 0.7903], ["O", 0.4262, 0.8391, 0.0748], ["O", 0.3027, 0.1263, 0.1102], ["O", 0.7485, 0.541, 0.0991], ["O", 0.6634, 0.9406, 0.3582], ["Zr", 0.1481, 0.222, 0.171], ["O", 0.9895, 0.7333, 0.6656], ["Zr", 0.8266, 0.7129, 0.0556], ["Zr", 0.1529, 0.5262, 0.9948], ["O", 0.6428, 0.1748, 0.2998], ["O", 0.9068, 0.0841, 0.9265], ["O", 0.2733, 0.7868, 0.2712], ["Zr", 0.4616, 0.1705, 0.2297], ["O", 0.3864, 0.5752, 0.3372], ["O", 0.067, 0.5032, 0.6085], ["Zr", 0.6962, 0.7589, 0.3927], ["O", 0.8951, 0.0908, 0.3031], ["O", 0.2146, 0.8892, 0.0002], ["O", 0.2835, 0.3532, 0.7251], ["O", 0.0992, 0.2109, 0.3431], ["O", 0.2249, 0.8067, 0.768], ["Zr", 0.9255, 0.2665, 0.9243], ["Zr", 0.6427, 0.0986, 0.4793], ["Zr", 0.2809, 0.1673, 0.4474], ["O", 0.7884, 0.7889, 0.2159], ["O", 0.0274, 0.9597, 0.7634], ["O", 0.9947, 0.8327, 0.3195], ["O", 0.8147, 0.3394, 0.7915], ["O", 0.9759, 0.4386, 0.9639], ["O", 0.0502, 0.9446, 0.5295], ["O", 0.9271, 0.8685, 0.0174], ["O", 0.1765, 0.6624, 0.461], ["O", 0.28, 0.6517, 0.0339], ["O", 0.5839, 0.9673, 0.6018], ["Zr", 0.1159, 0.3321, 0.6264], ["Zr", 0.9258, 0.4556, 0.1593], ["La", 0.1853, 0.4703, 0.357], ["Zr", 0.2476, 0.2427, 0.8701], ["O", 0.537, 0.4585, 0.6389], ["O", 0.2743, 0.3991, 0.9582], ["O", 0.828, 0.0563, 0.5473], ["O", 0.2209, 0.0591, 0.8286], ["O", 0.672, 0.8323, 0.012], ["O", 0.5892, 0.1931, 0.6407], ["Zr", 0.7574, 0.9782, 0.9338], ["Zr", 0.4123, 0.4775, 0.7542], ["O", 0.1325, 0.1446, 0.5761], ["O", 0.2233, 0.0075, 0.3492], ["Zr", 0.843, 0.438, 0.4462], ["O", 0.5295, 0.3117, 0.1269], ["Zr", 0.681, 0.3498, 0.6619], ["Zr", 0.1493, 0.8436, 0.4004], ["O", 0.3406, 0.6045, 0.6347], ["O", 0.7285, 0.5753, 0.3798], ["O", 0.1081, 0.1893, 0.985], ["O", 0.7493, 0.6396, 0.8813]]}, "structure_after_r2scan": {"lattice_angstrom": [[10.976, 0.099, -0.139], [0.099, 11.211, 0.191], [-0.139, 0.191, 11.256]], "sites_fractional": [["La", 0.9094, 0.5432, 0.7705], ["Zr", 0.1548, 0.6641, 0.6569], ["O", 0.7485, 0.2559, 0.0136], ["O", 0.7803, 0.8914, 0.7777], ["O", 0.1378, 0.5756, 0.8191], ["O", 0.5507, 0.7175, 0.5121], ["O", 0.3414, 0.0745, 0.6193], ["Zr", 0.9257, 0.9381, 0.1974], ["O", 0.9448, 0.2936, 0.5171], ["O", 0.9829, 0.4954, 0.3217], ["La", 0.5928, 0.4448, 0.2895], ["O", 0.4587, 0.1398, 0.4202], ["Zr", 0.4023, 0.6848, 0.1837], ["O", 0.1343, 0.4128, 0.1488], ["Zr", 0.5667, 0.2281, 0.9715], ["Zr", 0.2832, 0.9516, 0.1645], ["Zr", 0.1944, 0.9709, 0.6698], ["O", 0.7763, 0.7891, 0.5556], ["O", 0.9932, 0.6225, 0.0806], ["O", 0.5502, 0.4096, 0.8983], ["Zr", 0.8985, 0.8942, 0.6405], ["O", 0.4626, 0.9006, 0.8115], ["Zr", 0.0785, 0.005, 0.936], ["O", 0.7949, 0.5007, 0.6073], ["O", 0.4468, 0.9808, 0.2482], ["Zr", 0.6031, 0.9116, 0.169], ["O", 0.4699, 0.6415, 0.8631], ["O", 0.5125, 0.5599, 0.1178], ["O", 0.7678, 0.0199, 0.121], ["O", 0.5514, 0.0836, 0.0828], ["O", 0.2437, 0.3367, 0.4965], ["La", 0.6148, 0.7734, 0.711], ["O", 0.0864, 0.0176, 0.1416], ["Zr", 0.3481, 0.7952, 0.9077], ["O", 0.9513, 0.2666, 0.1259], ["Zr", 0.3772, 0.6834, 0.4903], ["Zr", 0.9774, 0.1244, 0.461], ["O", 0.7974, 0.3666, 0.2631], ["O", 0.2759, 0.8315, 0.5532], ["O", 0.6935, 0.3535, 0.4688], ["O", 0.6377, 0.0958, 0.858], ["Zr", 0.6087, 0.5545, 0.9705], ["Zr", 0.4962, 0.0689, 0.7258], ["O", 0.3099, 0.2699, 0.2813], ["O", 0.4256, 0.2021, 0.8485], ["O", 0.5535, 0.752, 0.2643], ["Zr", 0.7803, 0.1983, 0.1904], ["O", 0.0596, 0.2852, 0.7851], ["O", 0.4302, 0.8378, 0.0783], ["O", 0.3024, 0.1281, 0.1132], ["O", 0.7601, 0.5452, 0.0964], ["O", 0.6698, 0.9349, 0.3548], ["Zr", 0.1455, 0.2197, 0.1713], ["O", 0.9897, 0.7329, 0.6705], ["Zr", 0.8309, 0.7154, 0.0528], ["Zr", 0.156, 0.5278, 0.9934], ["O", 0.6469, 0.1716, 0.3076], ["O", 0.9065, 0.089, 0.9162], ["O", 0.2699, 0.7885, 0.2692], ["Zr", 0.4607, 0.1653, 0.2315], ["O", 0.3911, 0.5735, 0.3441], ["O", 0.0578, 0.5028, 0.6002], ["Zr", 0.6962, 0.7551, 0.397], ["O", 0.8967, 0.0877, 0.2984], ["O", 0.2183, 0.8932, 0.9996], ["O", 0.2745, 0.3543, 0.72], ["O", 0.0975, 0.2104, 0.3426], ["O", 0.2266, 0.8029, 0.7706], ["Zr", 0.9208, 0.2698, 0.9226], ["Zr", 0.638, 0.0745, 0.475], ["Zr", 0.2778, 0.1647, 0.4475], ["O", 0.79, 0.791, 0.2084], ["O", 0.0289, 0.9578, 0.7635], ["O", 0.9918, 0.8353, 0.328], ["O", 0.8064, 0.3428, 0.7896], ["O", 0.9768, 0.4389, 0.9598], ["O", 0.0522, 0.9438, 0.5314], ["O", 0.9292, 0.8724, 0.0159], ["O", 0.1805, 0.6597, 0.4614], ["O", 0.2804, 0.6513, 0.038], ["O", 0.5758, 0.9596, 0.6037], ["Zr", 0.108, 0.3313, 0.6204], ["Zr", 0.9275, 0.4541, 0.1534], ["La", 0.1923, 0.4692, 0.3497], ["Zr", 0.2411, 0.2435, 0.8655], ["O", 0.5314, 0.4453, 0.6677], ["O", 0.2851, 0.4044, 0.9433], ["O", 0.8256, 0.0526, 0.5404], ["O", 0.2191, 0.0636, 0.826], ["O", 0.6724, 0.8359, 0.0068], ["O", 0.6049, 0.1858, 0.6265], ["Zr", 0.7607, 0.9803, 0.93], ["Zr", 0.3997, 0.4705, 0.7784], ["O", 0.129, 0.1444, 0.575], ["O", 0.225, 0.0072, 0.3516], ["Zr", 0.8509, 0.4507, 0.4449], ["O", 0.5377, 0.3063, 0.136], ["Zr", 0.6808, 0.3516, 0.6476], ["Zr", 0.1533, 0.8447, 0.4021], ["O", 0.3428, 0.5997, 0.6448], ["O", 0.736, 0.5807, 0.3691], ["O", 0.1079, 0.1915, 0.9838], ["O", 0.7462, 0.643, 0.8797]]}, "run_times": ["r²SCAN and HSE06 on the channel's crystal in our DFT code (8 atoms): 8 s on 16 vCPUs (Intel Xeon).", "melt, quench and vibrations of the glass with PET-MAD, 6 runs (103 atoms): 1,222 to 3,414 s each on 4 vCPUs (AMD EPYC, Intel Xeon).", "r²SCAN relaxation of the glass in our DFT code, 6 runs (103 atoms): 112 to 885 s each on 16 vCPUs (AMD EPYC, Intel Xeon).", "levels of the glass in our DFT code, once with HSE06 and twice with dielectric-dependent PBE0, 6 runs (103 atoms): 249 to 346 s each on 16 vCPUs (AMD EPYC, Intel Xeon).", "melt and quench of the insulator on the channel with PET-MAD, 10 runs (283 atoms): 1,343 to 1,985 s each on 16 vCPUs (AMD EPYC).", "r²SCAN relaxation of the stack in our DFT code, 10 runs (379 atoms): 257 to 617 s each on 16 vCPUs (Intel Xeon)."]}